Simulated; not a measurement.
{"formula": "Pb2TiO(AsO4)2", "space_group": "P2_1/c", "property": "spin–orbit splittings at the band edges", "method": {"name": "r²SCAN with spin–orbit coupling", "program": "dft", "known_error": "In our tests on 11 semiconductors with no atom heavier than tellurium, r²SCAN's split-off energies were typically 5% under the measured ones (in Carrier and Wei, arXiv:cond-mat/0403409), while its gaps are usually too narrow, and its spin splittings have had only one test against measurement (Sakano et al., arXiv:1205.3005)."}, "notes": ["The bands, and so the gap, were made self-consistent with spin–orbit coupling, with no atom moved.", "The crystal has an inversion, which with time reversal keeps every level twofold, so no band's spins are split.", "Coordinates of k are in the reciprocal axes of the conventional cell.", "The remaining notes are on the crystal's structure and ground state.", "The gap in r²SCAN is typically 20 to 30% too narrow, by our tests."], "values": {"r²SCAN_gap_without_the_coupling_eV": 2.91, "r²SCAN_gap_with_the_coupling_eV": 2.88, "valence_top_at": "near k = (0.25, 0, −0.33)", "conduction_bottom_at": "Γ", "valence_spin_splitting_meV": 0, "valence_spin_splitting_coefficient_α_eV_Å": 0, "conduction_spin_splitting_meV": 0, "conduction_spin_splitting_coefficient_α_eV_Å": 0}, "structure": {"cell": {"a": 6.849, "b": 16.609, "c": 7.274, "beta": 113.54}, "sites": [["Pb", "4e", 0.2227, 0.0593, 0.4521], ["Pb", "4e", 0.2652, 0.6229, 0.5637], ["Ti", "4e", 0.2392, 0.2447, 0.7147], ["As", "4e", 0.235, 0.0776, 0.9812], ["As", "4e", 0.2614, 0.6623, 0.0332], ["O", "4e", 0.0091, 0.0379, 0.8191], ["O", "4e", 0.064, 0.7164, 0.851], ["O", "4e", 0.1574, 0.6038, 0.1588], ["O", "4e", 0.1698, 0.1408, 0.1374], ["O", "4e", 0.2362, 0.2135, 0.4835], ["O", "4e", 0.3406, 0.1357, 0.849], ["O", "4e", 0.3891, 0.6046, 0.9248], ["O", "4e", 0.4046, 0.0132, 0.1407], ["O", "4e", 0.4408, 0.7303, 0.1842]], "relaxed_in": "r²SCAN", "starting_structure": "a calculated one from the Materials Project"}, "ground_state": {"method": "r²SCAN", "program": "dft", "energy_above_hull_meV_per_atom": 0, "magnetic_order": "none"}, "notes_on_the_results": {"notes": ["Without the coupling, neither edge is a threefold level that lies clear of the other bands, so no split-off energy is given."]}, "run_times": {"this_property": ["r²SCAN+SOC single point with band energies (56 atoms, 12 k-points, with a search for the band edges over many further k-points): 55 s on 16 vCPUs (Intel Xeon)."]}}